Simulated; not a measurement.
{"material": "amorphous HfMgO₃ on monolayer MoTe₂", "family": "amorphous insulators on monolayer channels", "design": {"channel": "MoTe2", "host": "Hf", "guest": "Mg", "share": 0.5, "nitrogen": 0}, "what": "one cell of amorphous HfMgO₃", "formula": "Hf22Mg22O66", "method": "Quenched from the melt with the learned potential PET-MAD, which also gave the vibrations, and relaxed with its cell in r²SCAN (our DFT code). The gap with vibrations is from one snapshot, so its difference from the gap at rest is noisy. A gap is at Γ. It passes over one filled level for every 20 anions, and up to as many empty ones that are spread over fewer than ten atoms. The optical permittivity is from r²SCAN in VASP.", "check_against_measurements": {"summary": "This method failed its check, against 20 barriers for holes by photoemission on MoS₂ and WS₂ of one or more layers. A change of insulator was 1.31 eV off (root mean square), where 0.5 was allowed and predicting no change gives 1.28. The values were 1.0 eV off, and the worst, one each of TiO₂ and ZnO, 2.5 eV. Three changes of channel on silica were 0.95 eV off, against 0.57. Six conduction edges by internal photoemission were from 0.4 eV too low to 1.4 eV too high. These figures are from before hydrogen was tethered to the anions in the melt. The channel's gap, which the barrier for electrons subtracts, is unchecked, as are the density, the permittivity and the bonds.", "properties": {}}, "caveats": ["By our own rule, a cell is partly crystallised if its cations' strongest Bragg peak is over half a perfect crystal's. Glassy ones have 0.15 to 0.4 of it, and some lie between.", "The hybrid's gaps of these glasses can miss those of real films by about 2 eV either way. Silica's is 9.9 eV against a measured 8.9 (Afanas'ev and Stesmans, 2000)."], "quench_ps": 15.3, "partly_crystallised": false, "density_g_cm3": 6.834, "optical_permittivity_zz": 3.669, "gap_ev": {"r2scan": 4.579, "hse06": 5.595, "dielectric_dependent_pbe0": 6.553, "dielectric_dependent_pbe0_with_vibrations": 6.306}, "cations": {"Hf": {"anions_around": 6.182, "median_bond_angstrom": 2.094}, "Mg": {"anions_around": 5.045, "median_bond_angstrom": 2.056}}, "largest_force_left_ev_angstrom": 0.031, "structure_from_learned_potential": {"lattice_angstrom": [[11.035, 0.0, 0.0], [0.0, 11.035, 0.0], [0.0, 0.0, 11.035]], "sites_fractional": [["Hf", 0.518, 0.9932, 0.9495], ["O", 0.3421, 0.087, 0.9763], ["O", 0.5826, 0.2883, 0.5632], ["Mg", 0.8368, 0.6251, 0.6778], ["O", 0.9605, 0.091, 0.9595], ["Mg", 0.9637, 0.2554, 0.0779], ["O", 0.7515, 0.737, 0.4435], ["O", 0.0437, 0.9706, 0.3661], ["Mg", 0.9878, 0.8523, 0.7938], ["O", 0.1377, 0.7237, 0.4329], ["O", 0.4193, 0.5305, 0.5607], ["O", 0.9197, 0.0336, 0.7274], ["O", 0.0406, 0.3204, 0.3943], ["Mg", 0.7213, 0.3762, 0.6358], ["O", 0.6542, 0.0075, 0.6067], ["Hf", 0.3314, 0.7735, 0.8487], ["Mg", 0.6575, 0.137, 0.4862], ["Mg", 0.5046, 0.4947, 0.9177], ["Mg", 0.7274, 0.0557, 0.7585], ["O", 0.8205, 0.3782, 0.4732], ["Mg", 0.7768, 0.5593, 0.4232], ["O", 0.7772, 0.2352, 0.7808], ["O", 0.3412, 0.3359, 0.7534], ["Mg", 0.1085, 0.7974, 0.0294], ["O", 0.8666, 0.1089, 0.4619], ["Hf", 0.1669, 0.0502, 0.9592], ["O", 0.9312, 0.8262, 0.9675], ["Hf", 0.2569, 0.3205, 0.9502], ["O", 0.1706, 0.9638, 0.1314], ["Mg", 0.019, 0.5312, 0.8795], ["O", 0.8418, 0.619, 0.252], ["O", 0.5391, 0.7544, 0.2985], ["Mg", 0.0924, 0.0938, 0.2299], ["Hf", 0.7645, 0.4113, 0.8964], ["Mg", 0.7433, 0.4942, 0.1639], ["O", 0.0765, 0.6072, 0.029], ["Hf", 0.9886, 0.4091, 0.5571], ["Hf", 0.168, 0.8435, 0.3045], ["O", 0.2711, 0.2881, 0.4891], ["O", 0.0333, 0.2502, 0.6438], ["O", 0.3933, 0.4052, 0.3242], ["O", 0.3822, 0.1271, 0.6262], ["Hf", 0.2309, 0.2295, 0.6572], ["O", 0.691, 0.9501, 0.3391], ["O", 0.497, 0.088, 0.4017], ["Mg", 0.338, 0.0859, 0.1543], ["Hf", 0.225, 0.5841, 0.1333], ["O", 0.3102, 0.9189, 0.3995], ["O", 0.5022, 0.7903, 0.5654], ["O", 0.6717, 0.0597, 0.0722], ["Hf", 0.2161, 0.3506, 0.3215], ["Hf", 0.5902, 0.078, 0.237], ["O", 0.5063, 0.8021, 0.953], ["Hf", 0.4648, 0.7474, 0.1289], ["O", 0.144, 0.5148, 0.2847], ["O", 0.0616, 0.7427, 0.1998], ["Hf", 0.8327, 0.9728, 0.026], ["O", 0.431, 0.3459, 0.9737], ["O", 0.6935, 0.2034, 0.3184], ["O", 0.9882, 0.6704, 0.7584], ["O", 0.5591, 0.1093, 0.8161], ["Mg", 0.4052, 0.7658, 0.4117], ["Hf", 0.5217, 0.4242, 0.4556], ["O", 0.4341, 0.6145, 0.8043], ["O", 0.3102, 0.7197, 0.2498], ["O", 0.1406, 0.2069, 0.0707], ["Mg", 0.0126, 0.6259, 0.3335], ["O", 0.191, 0.4648, 0.8778], ["Mg", 0.2921, 0.513, 0.7145], ["Hf", 0.9532, 0.2027, 0.8024], ["O", 0.2449, 0.7022, 0.7029], ["O", 0.8264, 0.5688, 0.9572], ["O", 0.8694, 0.3673, 0.1833], ["O", 0.6911, 0.6931, 0.7479], ["O", 0.7135, 0.9266, 0.8922], ["Hf", 0.0019, 0.0224, 0.5538], ["O", 0.658, 0.7099, 0.101], ["Hf", 0.0952, 0.6832, 0.6051], ["Hf", 0.5449, 0.6399, 0.6549], ["O", 0.1565, 0.1867, 0.8317], ["Hf", 0.863, 0.2671, 0.3301], ["O", 0.2442, 0.1598, 0.292], ["Hf", 0.7194, 0.7719, 0.2679], ["O", 0.6159, 0.4244, 0.7867], ["O", 0.4661, 0.9528, 0.1416], ["O", 0.9436, 0.5877, 0.5083], ["O", 0.6164, 0.4618, 0.2955], ["Mg", 0.9159, 0.677, 0.0849], ["O", 0.8698, 0.4494, 0.7109], ["O", 0.6537, 0.5302, 0.5501], ["Mg", 0.8676, 0.9965, 0.3161], ["O", 0.9238, 0.1307, 0.2075], ["O", 0.9414, 0.3438, 0.9255], ["O", 0.8448, 0.879, 0.1807], ["O", 0.1547, 0.8873, 0.8755], ["Mg", 0.5076, 0.2654, 0.7422], ["O", 0.2844, 0.7391, 0.0225], ["O", 0.2694, 0.3964, 0.1311], ["Hf", 0.3267, 0.0925, 0.4483], ["O", 0.4046, 0.9261, 0.8027], ["O", 0.4724, 0.2067, 0.1761], ["Hf", 0.4799, 0.3878, 0.1542], ["O", 0.6422, 0.4187, 0.0378], ["O", 0.1393, 0.4927, 0.6144], ["O", 0.1715, 0.0717, 0.5649], ["Mg", 0.6869, 0.7441, 0.9194], ["O", 0.4311, 0.5657, 0.0913], ["Mg", 0.6538, 0.8687, 0.5031], ["Mg", 0.4908, 0.9988, 0.6741], ["O", 0.0131, 0.852, 0.6099]]}, "structure_after_r2scan": {"lattice_angstrom": [[11.078, 0.19, 0.105], [0.19, 11.0, 0.116], [0.105, 0.116, 11.008]], "sites_fractional": [["Hf", 0.5299, 0.9807, 0.9522], ["O", 0.3343, 0.1036, 0.9714], ["O", 0.5867, 0.2849, 0.5523], ["Mg", 0.8385, 0.6344, 0.6643], ["O", 0.9581, 0.0953, 0.9618], ["Mg", 0.9581, 0.2592, 0.0747], ["O", 0.7512, 0.7345, 0.4508], ["O", 0.0439, 0.971, 0.366], ["Mg", 0.9925, 0.8531, 0.792], ["O", 0.1395, 0.722, 0.4327], ["O", 0.4163, 0.5264, 0.5643], ["O", 0.9184, 0.0336, 0.7311], ["O", 0.0384, 0.3175, 0.3856], ["Mg", 0.7174, 0.3707, 0.6323], ["O", 0.6531, 0.0036, 0.6109], ["Hf", 0.3312, 0.7763, 0.8454], ["Mg", 0.6584, 0.1313, 0.4838], ["Mg", 0.5049, 0.508, 0.926], ["Mg", 0.7294, 0.0573, 0.7571], ["O", 0.8228, 0.3789, 0.471], ["Mg", 0.7807, 0.5568, 0.4232], ["O", 0.7727, 0.2401, 0.7776], ["O", 0.3409, 0.3248, 0.7556], ["Mg", 0.1126, 0.8018, 0.0291], ["O", 0.8597, 0.109, 0.4617], ["Hf", 0.164, 0.0551, 0.959], ["O", 0.9388, 0.8295, 0.968], ["Hf", 0.2615, 0.316, 0.9511], ["O", 0.1707, 0.965, 0.13], ["Mg", 0.0239, 0.5364, 0.8823], ["O", 0.8458, 0.6199, 0.2553], ["O", 0.539, 0.7586, 0.3043], ["Mg", 0.0916, 0.0983, 0.2296], ["Hf", 0.7687, 0.4307, 0.8835], ["Mg", 0.7404, 0.5084, 0.1548], ["O", 0.0818, 0.6107, 0.0284], ["Hf", 0.9902, 0.4071, 0.5494], ["Hf", 0.1713, 0.8435, 0.3032], ["O", 0.264, 0.285, 0.4859], ["O", 0.0267, 0.2482, 0.6397], ["O", 0.3936, 0.3993, 0.3227], ["O", 0.3703, 0.1165, 0.6222], ["Hf", 0.2302, 0.2282, 0.657], ["O", 0.6925, 0.9501, 0.344], ["O", 0.4942, 0.0823, 0.402], ["Mg", 0.3394, 0.0872, 0.1487], ["Hf", 0.2291, 0.5849, 0.133], ["O", 0.3092, 0.9124, 0.3994], ["O", 0.5005, 0.7778, 0.5695], ["O", 0.673, 0.0556, 0.0739], ["Hf", 0.2173, 0.3465, 0.3169], ["Hf", 0.5892, 0.0788, 0.239], ["O", 0.5154, 0.7902, 0.9556], ["Hf", 0.4691, 0.7443, 0.1341], ["O", 0.1471, 0.5153, 0.2852], ["O", 0.0669, 0.7442, 0.2], ["Hf", 0.8356, 0.9731, 0.0272], ["O", 0.4389, 0.3487, 0.9653], ["O", 0.6903, 0.202, 0.3118], ["O", 0.9842, 0.6705, 0.7562], ["O", 0.5621, 0.1105, 0.8241], ["Mg", 0.4034, 0.7564, 0.4202], ["Hf", 0.5203, 0.4222, 0.4533], ["O", 0.4264, 0.6134, 0.8055], ["O", 0.3139, 0.7156, 0.2504], ["O", 0.1346, 0.2124, 0.0724], ["Mg", 0.0159, 0.6297, 0.3353], ["O", 0.1907, 0.4612, 0.877], ["Mg", 0.2918, 0.5081, 0.7168], ["Hf", 0.9487, 0.2044, 0.8005], ["O", 0.2387, 0.7048, 0.7058], ["O", 0.8286, 0.5804, 0.96], ["O", 0.8636, 0.3722, 0.1798], ["O", 0.6899, 0.6819, 0.7502], ["O", 0.7159, 0.9213, 0.8966], ["Hf", 0.9992, 0.0236, 0.5526], ["O", 0.6622, 0.7021, 0.1114], ["Hf", 0.097, 0.679, 0.6053], ["Hf", 0.546, 0.626, 0.6589], ["O", 0.1476, 0.1914, 0.83], ["Hf", 0.8572, 0.2694, 0.326], ["O", 0.2448, 0.1555, 0.2891], ["Hf", 0.7198, 0.7725, 0.2749], ["O", 0.6106, 0.4359, 0.7822], ["O", 0.466, 0.9501, 0.1349], ["O", 0.9456, 0.5883, 0.5054], ["O", 0.6125, 0.4583, 0.2856], ["Mg", 0.9228, 0.6819, 0.0898], ["O", 0.861, 0.4549, 0.7039], ["O", 0.6491, 0.5259, 0.5401], ["Mg", 0.868, 0.9958, 0.3168], ["O", 0.9213, 0.1312, 0.2071], ["O", 0.9352, 0.349, 0.9198], ["O", 0.8453, 0.8767, 0.1823], ["O", 0.1585, 0.8934, 0.8729], ["Mg", 0.5102, 0.2815, 0.802], ["O", 0.2869, 0.7405, 0.0201], ["O", 0.2743, 0.3953, 0.1272], ["Hf", 0.3219, 0.0846, 0.448], ["O", 0.4143, 0.926, 0.8095], ["O", 0.4713, 0.2051, 0.1706], ["Hf", 0.4867, 0.3869, 0.1554], ["O", 0.645, 0.4287, 0.0292], ["O", 0.1376, 0.4864, 0.6167], ["O", 0.1653, 0.0712, 0.5636], ["Mg", 0.6983, 0.7353, 0.9217], ["O", 0.4321, 0.5645, 0.0925], ["Mg", 0.6441, 0.8653, 0.5089], ["Mg", 0.4937, 0.0173, 0.686], ["O", 0.0104, 0.8512, 0.6068]]}, "run_times": ["r²SCAN and HSE06 on the channel in our DFT code, 2 runs (3 to 12 atoms): 17 to 235 s each on 16 vCPUs (AMD EPYC, Intel Xeon).", "melt, quench and vibrations of the glass with PET-MAD, 6 runs (110 atoms): 1,648 to 2,528 s each on 4 vCPUs (AMD EPYC).", "r²SCAN relaxation of the glass in our DFT code, 6 runs (110 atoms): 123 to 495 s each on 16 vCPUs (AMD EPYC, Intel Xeon).", "levels of the glass in our DFT code, once with HSE06 and twice with dielectric-dependent PBE0, 6 runs (110 atoms): 381 to 506 s each on 16 vCPUs (AMD EPYC).", "melt and quench of the film with PET-MAD, 16 runs (162 atoms): 2,779 to 4,248 s each on 4 vCPUs (AMD EPYC).", "relaxation of the sheet on the film with PET-MAD and D3, 16 runs (198 atoms): 366 to 785 s each on 4 vCPUs (AMD EPYC, Intel Xeon).", "r²SCAN+rVV10 relaxation of the stack in our DFT code, 15 runs (198 atoms): 132 to 308 s each on 16 vCPUs (AMD EPYC, Intel Xeon).", "r²SCAN+rVV10 relaxation of the stack in our DFT code, with no result as it stopped with an error, 2 runs: 454 to 759 s each on 16 vCPUs (AMD EPYC, Intel Xeon)."]}